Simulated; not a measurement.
{"material": "amorphous BGaO₃ on GaN", "family": "amorphous insulators on GaN and silicon carbide", "design": {"channel": "GaN", "host": "B", "guest": "Ga", "share": 0.5, "nitrogen": 0}, "what": "one cell of amorphous BGaO₃", "formula": "Ga25B25O75", "method": "Quenched from the melt with the learned potential PET-MAD, which also gave the vibrations, and relaxed with its cell in r²SCAN (our DFT code). The gap with vibrations is from one snapshot, so its difference from the gap at rest is noisy. A gap is at Γ. It passes over one filled level for every 20 anions, and up to as many empty ones that are spread over fewer than ten atoms. The optical permittivity is from r²SCAN in VASP.", "check_against_measurements": {"summary": "Barriers for holes were compared with 18 photoemission values from three groups, mostly of simple oxides on GaN. A change of insulator within one group's values was 0.63 eV off, against 1.03 eV for predicting no change, but among the metal oxides alone it was hardly better than predicting no change. Barriers for electrons failed the same check (1.6 eV off, no better than no change), and oxynitrides, the interface's own dipole and the other properties are unchecked.", "properties": {"barrier for holes": {"bar": "missed, with an error in a change of 0.63 eV, where 0.5 was allowed and predicting no change gives 1.03", "least_change_taken_as_resolved": "0.65 eV"}}, "failed": {"barrier for electrons": "an error in a change of 1.63 eV, against a bar of 0.50 and 1.60 for predicting no change"}}, "known_limit": "Against 12 measured cases on GaN and SiC, ten of this method's conduction edges were within about 0.8 eV, as often high as low. MgO's was about 3 eV too low, and that of an oxide of Al and Ti 1.5 eV too high. So a change in the barrier for electrons between insulators was no better than predicting none.", "caveats": ["By our own rule, a cell is partly crystallised if its cations' strongest Bragg peak is over half a perfect crystal's. Glassy ones have 0.15 to 0.4 of it, and some lie between.", "The hybrid's gaps of these glasses can miss those of real films by about 2 eV either way. Silica's is 9.9 eV against a measured 8.9 (Afanas'ev and Stesmans, 2000), and MgO's barriers on GaN are 2.3 eV for holes and 0.1 for electrons, against a measured 1.2 and 2.8 (Supardan and colleagues, 2019)."], "quench_ps": 13.8, "partly_crystallised": false, "density_g_cm3": 3.106, "optical_permittivity_zz": 2.494, "gap_ev": {"r2scan": 3.97, "hse06": 5.129, "dielectric_dependent_pbe0": 7.413, "dielectric_dependent_pbe0_with_vibrations": 7.136}, "cations": {"B": {"anions_around": 3.0, "median_bond_angstrom": 1.372}, "Ga": {"anions_around": 4.52, "median_bond_angstrom": 1.889}}, "largest_force_left_ev_angstrom": 0.052, "structure_from_learned_potential": {"lattice_angstrom": [[12.014, 0.0, 0.0], [0.0, 12.014, 0.0], [0.0, 0.0, 12.014]], "sites_fractional": [["O", 0.6453, 0.5211, 0.9309], ["O", 0.2744, 0.0345, 0.5026], ["O", 0.0405, 0.6782, 0.1195], ["O", 0.7251, 0.4537, 0.1211], ["B", 0.4025, 0.4982, 0.8922], ["Ga", 0.5499, 0.1879, 0.1454], ["B", 0.8829, 0.3673, 0.4362], ["B", 0.7971, 0.9326, 0.2433], ["O", 0.6062, 0.5695, 0.2861], ["O", 0.827, 0.9466, 0.707], ["Ga", 0.3389, 0.3045, 0.0148], ["Ga", 0.7209, 0.0137, 0.0457], ["Ga", 0.2082, 0.1618, 0.4567], ["O", 0.6041, 0.2968, 0.2514], ["O", 0.1521, 0.8386, 0.4467], ["O", 0.9071, 0.5641, 0.6706], ["O", 0.9433, 0.7251, 0.3599], ["B", 0.4468, 0.0498, 0.3326], ["B", 0.5503, 0.7206, 0.5714], ["B", 0.939, 0.2227, 0.8621], ["O", 0.6685, 0.1054, 0.7094], ["Ga", 0.5836, 0.43, 0.0342], ["B", 0.1267, 0.8339, 0.9436], ["B", 0.9713, 0.4168, 0.9269], ["O", 0.8004, 0.6545, 0.4803], ["B", 0.6751, 0.226, 0.9353], ["Ga", 0.3321, 0.5461, 0.1006], ["B", 0.2866, 0.9926, 0.6082], ["O", 0.034, 0.6872, 0.5846], ["O", 0.528, 0.7913, 0.4823], ["O", 0.7435, 0.1336, 0.9468], ["O", 0.7452, 0.9253, 0.9179], ["O", 0.8576, 0.8555, 0.1921], ["B", 0.9549, 0.4821, 0.6038], ["O", 0.1429, 0.2287, 0.157], ["Ga", 0.4212, 0.0429, 0.7577], ["O", 0.9121, 0.8859, 0.546], ["O", 0.4982, 0.6231, 0.5782], ["B", 0.5996, 0.1865, 0.7669], ["Ga", 0.24, 0.0474, 0.9383], ["O", 0.6272, 0.7608, 0.6481], ["O", 0.5697, 0.8372, 0.9422], ["O", 0.2817, 0.0553, 0.704], ["B", 0.8531, 0.6561, 0.3817], ["B", 0.5628, 0.2456, 0.3432], ["Ga", 0.8187, 0.9981, 0.4882], ["Ga", 0.9024, 0.7122, 0.1946], ["O", 0.7662, 0.0265, 0.1872], ["Ga", 0.7968, 0.0552, 0.8062], ["O", 0.4166, 0.8549, 0.1227], ["O", 0.2397, 0.0264, 0.0923], ["O", 0.3867, 0.0005, 0.9056], ["O", 0.4284, 0.5197, 0.7874], ["O", 0.9732, 0.2951, 0.4482], ["O", 0.3594, 0.0262, 0.2679], ["O", 0.3381, 0.5673, 0.9524], ["O", 0.6589, 0.2634, 0.8294], ["O", 0.9196, 0.3384, 0.863], ["Ga", 0.0189, 0.79, 0.4772], ["O", 0.4842, 0.5019, 0.1407], ["Ga", 0.3844, 0.8681, 0.4777], ["B", 0.1543, 0.7047, 0.1149], ["Ga", 0.7711, 0.548, 0.0057], ["O", 0.4911, 0.1766, 0.7772], ["O", 0.838, 0.6792, 0.0504], ["O", 0.8646, 0.1343, 0.4583], ["O", 0.5528, 0.3787, 0.6193], ["B", 0.4881, 0.794, 0.2003], ["O", 0.656, 0.4535, 0.4697], ["O", 0.482, 0.9836, 0.4177], ["O", 0.2697, 0.2246, 0.3233], ["O", 0.8684, 0.4357, 0.535], ["O", 0.2104, 0.2802, 0.5456], ["O", 0.8953, 0.1628, 0.7779], ["Ga", 0.2704, 0.8927, 0.1586], ["O", 0.8246, 0.3779, 0.3448], ["O", 0.918, 0.5224, 0.9326], ["O", 0.3268, 0.8855, 0.6139], ["Ga", 0.124, 0.3809, 0.4851], ["B", 0.5262, 0.5844, 0.2135], ["O", 0.1478, 0.9336, 0.8984], ["O", 0.9973, 0.1718, 0.9452], ["B", 0.6203, 0.0181, 0.6379], ["O", 0.5173, 0.1404, 0.3066], ["O", 0.5579, 0.2787, 0.4497], ["O", 0.6209, 0.2709, 0.026], ["O", 0.7604, 0.9233, 0.3579], ["Ga", 0.7434, 0.5404, 0.5615], ["B", 0.6705, 0.8351, 0.8941], ["B", 0.5882, 0.3725, 0.5127], ["O", 0.6741, 0.9884, 0.5413], ["Ga", 0.1963, 0.3452, 0.2485], ["B", 0.9692, 0.1757, 0.4437], ["B", 0.6723, 0.6966, 0.7304], ["B", 0.209, 0.8307, 0.3512], ["O", 0.2758, 0.4024, 0.1235], ["O", 0.322, 0.8134, 0.3527], ["O", 0.0643, 0.4009, 0.987], ["Ga", 0.4813, 0.94, 0.0089], ["B", 0.8789, 0.8628, 0.6579], ["O", 0.06, 0.4583, 0.5976], ["O", 0.401, 0.2053, 0.1122], ["Ga", 0.6102, 0.8933, 0.397], ["O", 0.8253, 0.6022, 0.2837], ["O", 0.0503, 0.7623, 0.8977], ["O", 0.7017, 0.7442, 0.8295], ["O", 0.4411, 0.3957, 0.9458], ["O", 0.0616, 0.1177, 0.428], ["B", 0.9478, 0.6719, 0.6516], ["Ga", 0.2782, 0.1395, 0.1933], ["O", 0.2326, 0.6419, 0.1609], ["O", 0.8894, 0.7581, 0.7002], ["O", 0.1604, 0.8471, 0.2491], ["Ga", 0.7221, 0.4693, 0.2756], ["O", 0.526, 0.9722, 0.6714], ["O", 0.1848, 0.7956, 0.0421], ["Ga", 0.1004, 0.2547, 0.0142], ["Ga", 0.5281, 0.5139, 0.6813], ["Ga", 0.9735, 0.6624, 0.9751], ["O", 0.2363, 0.2087, 0.9425], ["O", 0.6822, 0.5809, 0.7029], ["O", 0.5699, 0.8468, 0.253], ["O", 0.5714, 0.0471, 0.0745], ["O", 0.467, 0.6823, 0.1961], ["O", 0.1377, 0.4381, 0.347]]}, "structure_after_r2scan": {"lattice_angstrom": [[12.678, -0.353, 0.072], [-0.353, 11.715, -0.231], [0.072, -0.231, 11.58]], "sites_fractional": [["O", 0.6639, 0.5163, 0.9176], ["O", 0.2474, 0.0507, 0.5291], ["O", 0.0402, 0.6766, 0.12], ["O", 0.7224, 0.4519, 0.1183], ["B", 0.414, 0.5191, 0.9011], ["Ga", 0.5396, 0.1958, 0.1397], ["B", 0.8772, 0.3695, 0.4373], ["B", 0.7914, 0.9258, 0.2384], ["O", 0.6076, 0.5784, 0.291], ["O", 0.8032, 0.9477, 0.672], ["Ga", 0.346, 0.3211, 0.0201], ["Ga", 0.7036, 0.024, 0.043], ["Ga", 0.1902, 0.1721, 0.4674], ["O", 0.6086, 0.3019, 0.2583], ["O", 0.1573, 0.8344, 0.4613], ["O", 0.902, 0.574, 0.6908], ["O", 0.9494, 0.7236, 0.3542], ["B", 0.4423, 0.0493, 0.3303], ["B", 0.5527, 0.7153, 0.558], ["B", 0.9545, 0.1943, 0.8677], ["O", 0.6691, 0.1035, 0.7], ["Ga", 0.587, 0.4381, 0.0233], ["B", 0.1358, 0.8234, 0.932], ["B", 0.9792, 0.3977, 0.9337], ["O", 0.8135, 0.6521, 0.483], ["B", 0.6662, 0.2323, 0.9286], ["Ga", 0.3354, 0.5701, 0.1212], ["B", 0.2791, 0.018, 0.6306], ["O", 0.0253, 0.6947, 0.5925], ["O", 0.5187, 0.7906, 0.4782], ["O", 0.7328, 0.1458, 0.944], ["O", 0.7307, 0.9344, 0.9071], ["O", 0.8653, 0.8636, 0.1891], ["B", 0.9431, 0.4876, 0.6211], ["O", 0.1572, 0.2321, 0.1545], ["Ga", 0.4303, 0.0147, 0.7491], ["O", 0.9164, 0.8872, 0.5354], ["O", 0.4987, 0.6173, 0.5754], ["B", 0.5981, 0.1825, 0.7541], ["Ga", 0.2555, 0.0476, 0.9099], ["O", 0.6443, 0.7546, 0.6161], ["O", 0.573, 0.8284, 0.9554], ["O", 0.2841, 0.0703, 0.7399], ["B", 0.8574, 0.6569, 0.3775], ["B", 0.5678, 0.2396, 0.3457], ["Ga", 0.8112, 0.9896, 0.4904], ["Ga", 0.9044, 0.7176, 0.1881], ["O", 0.7499, 0.015, 0.1854], ["Ga", 0.7825, 0.0498, 0.7982], ["O", 0.4047, 0.8382, 0.122], ["O", 0.2548, 0.0293, 0.0771], ["O", 0.3944, 0.9807, 0.9003], ["O", 0.4509, 0.5588, 0.8011], ["O", 0.9634, 0.3009, 0.4439], ["O", 0.355, 0.0286, 0.2682], ["O", 0.3524, 0.5844, 0.9686], ["O", 0.6515, 0.2677, 0.8196], ["O", 0.9252, 0.3081, 0.8779], ["Ga", 0.0232, 0.7928, 0.4772], ["O", 0.4979, 0.4942, 0.1383], ["Ga", 0.3905, 0.8679, 0.4879], ["B", 0.1491, 0.7033, 0.1161], ["Ga", 0.7829, 0.536, 0.0004], ["O", 0.4954, 0.1606, 0.7552], ["O", 0.8516, 0.6765, 0.0365], ["O", 0.8621, 0.1286, 0.4556], ["O", 0.5531, 0.3761, 0.6271], ["B", 0.4708, 0.7856, 0.2024], ["O", 0.6537, 0.4464, 0.466], ["O", 0.4752, 0.9875, 0.4187], ["O", 0.264, 0.2276, 0.3341], ["O", 0.8612, 0.4346, 0.5469], ["O", 0.1895, 0.2953, 0.5628], ["O", 0.9054, 0.1257, 0.7858], ["Ga", 0.2689, 0.8969, 0.1511], ["O", 0.8209, 0.3852, 0.3461], ["O", 0.9257, 0.5004, 0.94], ["O", 0.3452, 0.9223, 0.6286], ["Ga", 0.1089, 0.3911, 0.4979], ["B", 0.5289, 0.5774, 0.2188], ["O", 0.1641, 0.9211, 0.8834], ["O", 0.0277, 0.1526, 0.9358], ["B", 0.622, 0.0068, 0.6321], ["O", 0.5165, 0.1378, 0.2979], ["O", 0.5637, 0.261, 0.4599], ["O", 0.6067, 0.2758, 0.018], ["O", 0.7516, 0.9068, 0.3533], ["Ga", 0.7461, 0.5359, 0.5554], ["B", 0.6606, 0.8361, 0.8897], ["B", 0.5899, 0.3641, 0.5184], ["O", 0.6627, 0.9921, 0.5225], ["Ga", 0.202, 0.3515, 0.2586], ["B", 0.9614, 0.1775, 0.4422], ["B", 0.6747, 0.6986, 0.711], ["B", 0.2139, 0.8347, 0.3623], ["O", 0.2879, 0.4181, 0.1394], ["O", 0.3188, 0.8101, 0.3657], ["O", 0.0745, 0.3961, 0.9827], ["Ga", 0.4773, 0.927, 0.0098], ["B", 0.8728, 0.8671, 0.6449], ["O", 0.0415, 0.4629, 0.6158], ["O", 0.4012, 0.2219, 0.1194], ["Ga", 0.6028, 0.8977, 0.3919], ["O", 0.819, 0.6074, 0.2763], ["O", 0.0629, 0.7438, 0.8848], ["O", 0.6884, 0.7509, 0.815], ["O", 0.4431, 0.4089, 0.9368], ["O", 0.0514, 0.1252, 0.4295], ["B", 0.9434, 0.683, 0.6634], ["Ga", 0.2809, 0.1447, 0.1926], ["O", 0.2205, 0.6468, 0.1688], ["O", 0.8866, 0.7739, 0.7067], ["O", 0.1716, 0.862, 0.2597], ["Ga", 0.7126, 0.4664, 0.2779], ["O", 0.5448, 0.9443, 0.6805], ["O", 0.1836, 0.7928, 0.0396], ["Ga", 0.1213, 0.2527, 0.0049], ["Ga", 0.5326, 0.5168, 0.6861], ["Ga", 0.9829, 0.6488, 0.9689], ["O", 0.2532, 0.2169, 0.9387], ["O", 0.6826, 0.5803, 0.6939], ["O", 0.5535, 0.845, 0.2474], ["O", 0.5619, 0.0497, 0.0707], ["O", 0.4511, 0.6664, 0.2106], ["O", 0.1385, 0.4451, 0.3575]]}, "run_times": ["r²SCAN and HSE06 on the channel's crystal in our DFT code (4 atoms): 11 s on 16 vCPUs (Intel Xeon).", "melt, quench and vibrations of the glass with PET-MAD, 6 runs (125 atoms): 2,624 to 2,868 s each on 4 vCPUs (AMD EPYC).", "r²SCAN relaxation of the glass in our DFT code, 6 runs (125 atoms): 252 to 735 s each on 16 vCPUs (AMD EPYC).", "levels of the glass in our DFT code, once with HSE06 and twice with dielectric-dependent PBE0, 6 runs (125 atoms): 274 to 539 s each on 16 vCPUs (AMD EPYC, Intel Xeon).", "melt and quench of the insulator on the channel with PET-MAD, 10 runs (312 atoms): 1,412 to 2,368 s each on 16 vCPUs (AMD EPYC).", "r²SCAN relaxation of the stack in our DFT code, 10 runs (402 atoms): 424 to 1,030 s each on 16 vCPUs (Intel Xeon)."]}